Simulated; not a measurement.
{"subject": "Diffusion of one Al adatom on Pd(100)", "series": ["Adatoms on Pd(100), in which the adatom changes", "Al adatoms on metals' fcc (100) faces, in which the substrate's metal changes"], "substrate": "The cell has Pd₈₀ and one adatom, in 10.96 × 10.96 Å at 90°, and is 23.2 Å high. It was cut from the fcc crystal (a = 3.875 Å in PBEsol), with close-packed rows along x, and its lowest 32 atoms are held. The clean slab was relaxed in each semilocal method, also from one random shake, which found nothing lower by over 0.02 eV. No other reconstruction was tried, whatever the real face does.", "method": {"PBEsol": "Plane-wave PAW in the DFT code, with a cutoff of 420 eV (the middle of a smooth one), 3 × 3 k-points centred on Γ, Gaussian smearing of 0.15 eV extrapolated to zero, and a dipole correction. Sites and saddles were run without spin, unless a test of each found a lower magnetic state. Each site and saddle is converged to 0.03 eV/Å on DFT's own forces, and each saddle's DFT curvature along its path is negative or nearly zero, unless a doubt says otherwise. Forces had an SCF tolerance of 1e-6 eV an atom, which is looser than the default. Each energy had the default, and the program's search for lower electronic states. In a magnetic slab that search keeps the order of the slab's moments.", "r²SCAN+rVV10": "Converged in the same way at its own lattice constant (+0.4%), with a cutoff of 450 eV. Its points began at PBEsol's, and it had no search of its own for other sites or paths.", "RPBE": "Converged in the same way at its own lattice constant (+2.7%), with a cutoff of 420 eV. Its points began at PBEsol's, and it had no search of its own for other sites or paths.", "search": "The learned potential PET-MAD-S v1.6.0, corrected to this case's 14 PBEsol points, proposed the structures. From 5 unlike places it found 1 site and traced 1 path between sites, and 2 exchanges with one surface atom, of which DFT followed the lowest if it came within about 0.6 eV of the hops. Every energy here is DFT's, but which sites a saddle joins, and the stability of each point in other directions, rest on that corrected potential.", "left_out": "The energies have no zero-point or thermal part, and no spin–orbit coupling. The cell is neutral, and the surface has no defects but those named."}, "known_errors": ["Against 87 measured barriers on flat faces, mostly of metals, r²SCAN+rVV10's median error is 26% (0.08 eV), more often too high than too low, which misses our mark of 20%. Between cases that share an adatom or a substrate and differ by over 0.1 eV, it has the right order in 169 of 186 pairs, with a mean error of 47% of the mean difference. The measurements have errors too, and those of different laboratories sometimes differ severalfold. On the 67 that all three have, the median errors are 25% in r²SCAN+rVV10, 26% in PBEsol and 19% in RPBE.", "Against 26 measured adsorption energies of metal atoms, nearly all on metals, r²SCAN+rVV10's median error is 26% (0.53 eV; always guessing the measured median gives 15%), and it binds too strongly in 21. That misses our mark of 10%.", "A harder search from other starts, begun on another potential, was made for 24 random cases of this sort. It changed none of 31 barriers by over 0.03 eV, and 2 more had a value in only one of the searches. Rearranged structures are only met by chance, and it met one over 0.1 eV below the usual search's lowest in 1 of those cases. In one its lowest site was 1.6 eV (20%) higher.", "In 15 random cases on flat metals, two more layers with a finer k-mesh and more vacuum changed barriers by a mean of 0.01 eV (2% of their mean size) and at most 0.03 eV, and adsorption energies by a mean of 0.04 eV (1% or less of their mean size) and at most 0.14 eV. In 1 case the larger cell gave no barrier. In one more the two cells' lowest sites were unlike structures, 2.8 eV apart.", "In 11 random cases on flat metals, a wider cell changed barriers by a mean of 0.01 eV (3% of their mean size) and at most 0.07 eV, and adsorption energies by a mean of 0.04 eV (1% of their mean size) and at most 0.11 eV. In one more the two cells' lowest sites were unlike structures, 1.1 eV apart."], "meanings": "An adsorption energy is from the clean slab and the free atom, and is negative where the atom binds. A barrier for hopping is the highest saddle on the lowest route that was found from the adatom's lowest site to a copy of it, less that site's energy. A structure counts as rearranged, and not as a site, if an atom of the slab has left its place, or if the adatom lies over 2 Å below where it would touch the slab from above (by covalent radii). In an exchange the adatom takes a surface atom's place, and that atom becomes the adatom. Its barrier also counts from the lowest site.", "doubts": ["Some of these results are doubtful; see the notes after them."], "energies_eV": {"barrier for hopping, in the easiest direction": {"PBEsol": 1.22, "r²SCAN+rVV10": 1.203, "RPBE": 1.149}, "barrier for exchange with a surface atom": {"PBEsol": 0.633, "r²SCAN+rVV10": 0.603, "RPBE": 0.368}, "adsorption energy": {"PBEsol": -5.847, "r²SCAN+rVV10": -5.746, "RPBE": -4.934}}, "agreement_between_methods": ["The barrier for hopping spans 0.071 eV among these 3 methods, or 6% of their mean size.", "The adsorption energy spans 0.913 eV among these 3 methods, or 17% of their mean size.", "Of the easiest hop and exchange, exchange is lower in PBEsol, r²SCAN+rVV10 and RPBE.", "They agree on the sign of each energy that more than one of them gives."], "rates_per_second": {"about": "At 25, 100, 250 and 400 °C, for crossing one copy of that saddle from the site that its barrier counts from, by transition-state theory with no tunnelling or recrossing. Every method takes PBEsol's prefactors, which treat the adatom alone, on a held slab, as a quantum harmonic oscillator. The prefactors haven't been checked against measurements, and an error of 0.1 eV in a barrier changes a rate 49-fold at 25 °C and 5.6-fold at 400 °C.", "hopping, in the easiest direction": {"prefactor": "9.1e12, 8.9e12, 8.7e12, 8.6e12 (from vibrations of 7.6, 8.6 and 8.6 THz at the site, and 7.3 and 9.1 THz across the saddle)", "PBEsol": "2.2e-8, 3.0e-4, 1.5e1, 6.3e3", "r²SCAN+rVV10": "4.2e-8, 5.0e-4, 2.2e1, 8.5e3", "RPBE": "3.4e-7, 2.7e-3, 7.4e1, 2.1e4", "fastest_over_slowest": "16, 9.1, 4.8, 3.4"}, "exchange with a surface atom": {"prefactor": "9.1e12, 8.9e12, 8.7e12, 8.6e12 (assumed to be that for hopping in the easiest direction, so these rates may be tenfold off or more)", "PBEsol": "1.8e2, 2.5e4, 6.9e6, 1.6e8", "r²SCAN+rVV10": "5.8e2, 6.4e4, 1.3e7, 2.6e8", "RPBE": "5.5e6, 9.5e7, 2.5e9, 1.5e10", "fastest_over_slowest": "3.0e4, 3.8e3, 3.6e2, 96"}}, "routes_in_PBEsol": {"barrier for hopping, in the easiest direction": "Routes of this height span the whole plane. On the corrected potential one of them has 1 move, of 2.7 Å, and advances by (0.0, 2.7) Å.", "barrier for exchange with a surface atom": "On the corrected potential the Pd atom that is pushed out ends 3.5 Å from where the adatom was."}, "sites_and_saddles_in_PBEsol": {"lowest site": {"place": "a fourfold hollow", "nearest_neighbours_A": "4 Pd at 2.37", "height_over_the_clean_slab's_outermost_atom_A": 1.26, "most_displaced_atom_of_the_slab": "Pd, by 0.14 Å", "adatom's_Bader_charge_e": 1.54, "adatom's_Hirshfeld_moment_muB": 0.0, "change_in_the_work_function_eV": -0.2, "atoms_around_the_adatom_A": "Al 0.00 0.00 0.00; Pd -1.45 -1.45 -1.18; Pd -1.45 1.45 -1.18; Pd 1.45 -1.45 -1.18; Pd 1.45 1.45 -1.18; Pd 0.00 0.00 -3.06; Pd -2.74 0.00 -3.15; Pd 0.00 -2.74 -3.15; Pd 0.00 2.74 -3.15; Pd 2.74 0.00 -3.15"}, "saddle of the hop": {"energy_over_the_lowest_site_eV": 1.22, "place": "a bridge", "nearest_neighbours_A": "2 Pd at 2.30", "height_over_the_clean_slab's_outermost_atom_A": 1.77, "most_displaced_atom_of_the_slab": "Pd, by 0.11 Å", "adatom's_Bader_charge_e": 1.15, "adatom's_Hirshfeld_moment_muB": 0.0, "change_in_the_work_function_eV": -0.34, "adatom's_rough_share_of_the_motion_along_the_path": 0.93, "atoms_around_the_adatom_A": "Al 0.00 0.00 0.00; Pd -1.48 0.00 -1.76; Pd 1.48 0.00 -1.76; Pd 1.36 2.73 -1.72; Pd -1.36 2.73 -1.72; Pd -1.36 -2.73 -1.72; Pd 1.37 -2.73 -1.72; Pd 0.00 1.37 -3.65; Pd 0.00 -1.37 -3.65"}, "saddle of the exchange": {"energy_over_the_lowest_site_eV": 0.633, "nearest_neighbours_A": "1 Pd at 2.31, 2 Pd at 2.32, 1 Pd at 2.48, 1 Pd at 2.52", "height_over_the_clean_slab's_outermost_atom_A": 0.56, "most_displaced_atom_of_the_slab": "Pd, by 1.27 Å, with its neighbours 1 Al at 2.31, 2 Pd at 2.52, 1 Pd at 2.80 Å", "adatom's_Bader_charge_e": 1.78, "adatom's_Hirshfeld_moment_muB": 0.0, "change_in_the_work_function_eV": -0.04, "adatom's_rough_share_of_the_motion_along_the_path": 0.39, "atoms_around_the_adatom_A": "Al 0.00 0.00 0.00; Pd -1.62 -1.62 0.29; Pd 1.97 -1.14 -0.47; Pd -1.14 1.97 -0.47; Pd 0.39 0.39 -2.41; Pd 1.75 1.75 -0.48; Pd -2.31 0.42 -2.35; Pd 0.42 -2.31 -2.35; Pd -2.27 -2.28 -2.36; Pd 0.40 3.13 -2.45; Pd 3.13 0.40 -2.45; Pd -0.85 -3.87 -0.54; Pd -3.87 -0.85 -0.54"}, "end of the exchange": {"nearest_neighbours_A": "1 Pd at 2.38, 1 Pd at 2.53, 2 Pd at 2.58, 1 Pd at 2.61, 1 Pd at 2.64, 1 Pd at 2.65", "height_over_the_clean_slab's_outermost_atom_A": -0.17, "most_displaced_atom_of_the_slab": "Pd, by 2.21 Å, with its neighbours 1 Al at 2.38, 2 Pd at 2.58, 1 Pd at 2.75 Å", "place": "in the place of the atom that it pushed out", "adatom's_Bader_charge_e": 1.82, "adatom's_Hirshfeld_moment_muB": 0.0, "change_in_the_work_function_eV": -0.21, "atoms_around_the_adatom_A": "Al 0.00 0.00 0.00; Pd -1.17 1.17 1.71; Pd 1.31 -1.31 -1.72; Pd -1.43 -1.31 -1.70; Pd 1.31 1.43 -1.70; Pd -1.42 1.42 -1.67; Pd -0.06 -2.64 0.20; Pd 2.64 0.06 0.20; Pd -2.89 0.00 0.18; Pd 0.00 2.89 0.18; Pd -0.06 0.06 -3.66; Pd 2.70 -2.70 0.18; Pd -2.82 -2.71 0.19; Pd 2.71 2.82 0.19; Pd -2.80 2.80 0.22"}}, "clean_surface": {"work_function_eV": {"PBEsol": 5.24, "r²SCAN+rVV10": 5.14, "RPBE": 4.89}, "top_layer's_d_band_centre_from_the_Fermi_level_eV": {"PBEsol": {"Pd": -1.73}}, "largest_Hirshfeld_moment_of_an_atom_muB": {"PBEsol": 0.0, "r²SCAN+rVV10": 0.47, "RPBE": 0.32}}, "free_atom": {"moment_muB": {"PBEsol": 1.0, "r²SCAN+rVV10": 1.0, "RPBE": 1.0}}, "notes_on_the_results": {"doubts": ["For the saddle of the exchange, the program warned in RPBE that it couldn't confirm the electronic state as the lowest.", "The clean slab is magnetic in r²SCAN+rVV10 (up to 0.47 μB on an atom) and RPBE (up to 0.32 μB on an atom), but not in PBEsol. That magnetism may be an error of the functional, which its values then carry."]}, "run_times": ["r²SCAN+rVV10 relaxation of a bulk metal in the DFT code (1 atoms): 9 s on 8 vCPUs (AMD EPYC).", "r²SCAN+rVV10 relaxation of a clean slab (80 atoms): 1,175 s on 16 vCPUs (AMD EPYC).", "PBEsol relaxation of a bulk metal in the DFT code (1 atoms): 7 s on 8 vCPUs (AMD EPYC).", "PBEsol relaxation of a clean slab, 2 runs (80 atoms): 53 to 284 s each on 16 vCPUs (AMD EPYC).", "search for sites and paths on the learned potential PET-MAD-S v1.6.0 (81 atoms): 165 s on 8 vCPUs (Intel Xeon).", "PBEsol single points that steer the search in the DFT code, 2 runs (81 atoms): 11 to 27 s each on one H100.", "search for sites and paths on the learned potential PET-MAD-S v1.6.0, corrected to the DFT points so far, 2 runs (81 atoms): 314 to 363 s each on 8 vCPUs (AMD EPYC, Intel Xeon).", "PBEsol points that settle a minimum, and its search for lower states, in the DFT code, 2 runs (81 atoms): 29 to 43 s each on one H100.", "PBEsol points that settle a saddle, and its search for lower states, in the DFT code, 2 runs (81 atoms): 37 to 60 s each on one H100.", "PBEsol single point of a clean slab, with the search for lower states, in the DFT code (80 atoms): 264 s on 16 vCPUs (AMD EPYC).", "PBEsol states of a free atom in the DFT code (1 atoms): 65 s on 8 vCPUs (AMD EPYC).", "PBEsol single points for the adatom's vibrations in the DFT code, 2 runs (81 atoms): 18 to 20 s each on one H100.", "r²SCAN+rVV10 single point of a clean slab, with the search for lower states, in the DFT code (80 atoms): 378 s on 16 vCPUs (AMD EPYC).", "r²SCAN+rVV10 states of a free atom in the DFT code (1 atoms): 222 s on 8 vCPUs (AMD EPYC).", "r²SCAN+rVV10 points that settle a minimum, and its search for lower states, in the DFT code (81 atoms): 59 s on one H100.", "r²SCAN+rVV10 points that settle a saddle, and its search for lower states, in the DFT code, 2 runs (81 atoms): 41 to 46 s each on one H100.", "RPBE relaxation of a bulk metal in the DFT code (1 atoms): 12 s on 8 vCPUs (AMD EPYC).", "RPBE relaxation of a clean slab, 2 runs (80 atoms): 61 to 484 s each on 16 vCPUs (AMD EPYC).", "RPBE single point of a clean slab, with the search for lower states, in the DFT code (80 atoms): 442 s on 16 vCPUs (AMD EPYC).", "RPBE states of a free atom in the DFT code (1 atoms): 41 s on 8 vCPUs (AMD EPYC).", "RPBE points that settle a minimum, and its search for lower states, in the DFT code (81 atoms): 48 s on one H100.", "RPBE points that settle a saddle, and its search for lower states, in the DFT code, 2 runs (81 atoms): 58 to 74 s each on one H100."]}